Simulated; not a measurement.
{"fragment": "CH3CH2CH2CH3", "formula": "C4H10", "face": "Al₃Ti(110)", "about": "Part of a network of reactions for the thermal atomic layer deposition of Al3Ti on itself. The slab was cut from the crystal at rev-vdW-DF2's lattice (a = 3.833, c = 8.610 Å), and is 8.1 Å thick, with its lowest 57% of atoms held and Al outermost. In rev-vdW-DF2 it had the lowest surface energy of 23 endings of 9 low-index faces that aren't polar, each in its smallest cell, at chemical potentials midway between those of the film's equilibria with its two neighbouring solids. In rev-vdW-DF2's tests of this slab with Cl, CO and an adatom, a finer k-mesh than the energies' moved an energy of adsorption by up to 0.03 eV (1.9%), a wider cell (where the site was the same) by 0.007 eV (0.5%), and more held layers by 0.07 eV (4.5%), where the percentages are of those energies' mean size.", "method": "Plane-wave PAW DFT. rev-vdW-DF2 made the structures and vibrations, from starts that learned potentials proposed, and r²SCAN+rVV10, optB88-vdW and RPBE are single points on those structures. optB88-vdW is close kin to rev-vdW-DF2, so their agreement shows little, and RPBE has no dispersion, so it binds large fragments too weakly. A star marks what is adsorbed. Each fragment is alone in its cell on a clean face, where a film that grows is crowded and rough. Energies are electronic, with no zero-point energy unless they say so. The slab is Al66Ti18, with its lowest 48 atoms held, in a cell of 1.40 nm² by 25 Å, with a dipole correction. Its k-mesh is 2×2 shifted for structures and 3×3 shifted for energies, which are extrapolated from a Gaussian smearing of 0.2 eV. Each energy had a search for lower electronic states. rev-vdW-DF2's also tested for a magnet, and the other methods have spin only where it found one. Free molecules and solids were relaxed in rev-vdW-DF2 too, in cells and meshes of their own, and each method has one cutoff for them and the slab. Atoms count as bonded within 1.22 times the sum of their covalent radii plus 0.1 Å, and hollows of different stacking aren't told apart. Wavenumbers are with the slab held still, so by the reduced mass the stretch of a bond to one of its atoms is too low, by up to about half where that atom is much the lighter.", "search": "The learned potential PET-MAD relaxed 112 starts, which were made by docking it at random sites. It then tried 64 changes to the lowest. Another learned potential relaxed 144 more starts. DFT relaxed 5 of the proposed structures.", "known_errors": ["Against 9 binding energies of H, O and small molecules on Ru, Rh and Ir, derived from measurements, the mean absolute error was 0.33 eV (29% of the mean size) in rev-vdW-DF2, 0.49 (43%) in r²SCAN+rVV10, 0.33 (29%) in optB88-vdW and 0.29 (25%) in RPBE. In rev-vdW-DF2, all of them were too strong. RPBE's error is mostly that of NH₃ and two alkanes, which it binds too weakly or not at all. In rev-vdW-DF2, 7 differences between them of over 0.2 eV (0.61 on average) were 25% off, and 100% had the right sign. So rev-vdW-DF2 missed our pass mark (0.2 eV and 25%, with differences under 50% off and 85% right in sign). Trends between faces are barely tested. No measured case had a halogen, a precursor or a large ligand, or was on Mo or a compound.", "A random 75 early fragments were searched again, about three times as hard and from another seed. In rev-vdW-DF2 that found a state over 0.1 eV lower (3% of a mean formation energy) in 6 of them, by at most 0.8 eV. The larger ones among them had had about 50 to 65 starts on PET-MAD, where later ones have 112."], "adsorption_energy_eV": {"reaction": "CH3CH2CH2CH3(g) → CH3CH2CH2CH3*", "rev-vdW-DF2": -0.35, "r²SCAN+rVV10": -0.33, "optB88-vdW": -0.43, "RPBE": 0.15, "range": "0.58 eV, 184% of their mean size (0.10 eV without RPBE)", "signs": "differ, but only by RPBE's"}, "formation_energy_eV": {"reaction": "4 CH4(g) → CH3CH2CH2CH3* + 3 H2(g)", "rev-vdW-DF2": 1.6, "r²SCAN+rVV10": 1.88, "optB88-vdW": 1.53, "RPBE": 2.54, "range": "1.01 eV, 54% of their mean size (0.35 eV without RPBE)", "signs": "agree"}, "desorption": {"about": "Whole, by detailed balance with an ideal gas, assuming that every collision sticks with no barrier, on 15 sites a nm². It may react sooner. The adsorbate's atoms vibrate harmonically on a rigid slab, with imaginary modes and those under 50 cm⁻¹ raised to that, which understates the entropy of what is loosely bound.", "°C": [200, 300, 400], "rev-vdW-DF2_zero_point_change_on_adsorbing_eV": 0.0, "free_energy_of_adsorption_at_10_Pa_eV": {"rev-vdW-DF2": [0.76, 0.99, 1.2], "r²SCAN+rVV10": [0.78, 1.0, 1.22], "optB88-vdW": [0.68, 0.91, 1.12]}, "log10_rate_constant_per_s": {"rev-vdW-DF2": [12.2, 12.6, 13.0], "r²SCAN+rVV10": [12.4, 12.8, 13.1], "optB88-vdW": [11.3, 11.9, 12.4], "range": [1.1, 0.9, 0.7]}, "unbound_at_this_structure_or_too_weakly_bound_for_a_rate_in": ["RPBE"]}, "in_rev-vdW-DF2": {"bonded": "no bond to the slab", "bonds_to_the_slab_Å": "none, and the nearest contact is 2.92 Å", "own_bonds_Å": {"C1–C5": 1.53, "C5–C8": 1.53, "C8–C11": 1.53}, "bader_charge_e": -0.08, "bader_charges_e": {"C1": 0.02, "C5": 0.05, "C8": 0.05, "C11": 0.02}, "work_function_eV": {"clean": 4.3, "with_it": 4.2}, "largest_move_of_a_slab_atom_Å": 0.01, "wavenumbers_cm-1": "14 25 36 58 66 93 146 224 255 262 417 705 781 825 928 950 999 1047 1134 1161 1241 1276 1282 1341 1357 1359 1422 1429 1437 1441 1447 1452 2859 2897 2904 2919 2925 2940 2972 2979 2996 2998", "structure_Å": "C1 0.00 0.00 3.64; H2 0.08 0.85 2.95; H3 0.08 0.41 4.66; H4 0.87 -0.65 3.47; C5 -1.32 -0.74 3.45; H6 -1.38 -1.59 4.15; H7 -1.34 -1.18 2.43; C8 -2.54 0.15 3.62; H9 -2.48 0.99 2.90; H10 -2.52 0.62 4.63; C11 -3.86 -0.59 3.43; H12 -4.73 0.07 3.55; H13 -3.97 -1.41 4.15; H14 -3.92 -1.03 2.42"}, "run_times": ["a search for a fragment's poses with the learned potential PET-MAD (98 atoms): 704 s on 16 vCPUs (Intel Xeon).", "relaxations with a learned potential, and not DFT (98 atoms): 25 s on one shared H100.", "rev-vdW-DF2 relaxation of a slab, 6 runs (84 to 98 atoms): 22 to 798 s each on 16 vCPUs (AMD EPYC, Intel Xeon).", "rev-vdW-DF2 single point on a slab, with a search for lower electronic states, 3 runs (84 to 98 atoms): 16 to 1,141 s each on 16 vCPUs (AMD EPYC, Intel Xeon).", "r²SCAN+rVV10 single point on a slab, with a search for lower electronic states, 2 runs (84 to 98 atoms): 80 to 87 s each on 16 vCPUs (AMD EPYC).", "optB88-vdW single point on a slab, with a search for lower electronic states, 2 runs (84 to 98 atoms): 23 to 36 s each on 16 vCPUs (AMD EPYC).", "RPBE single point on a slab, with a search for lower electronic states, 2 runs (84 to 98 atoms): 21 to 27 s each on 16 vCPUs (AMD EPYC).", "rev-vdW-DF2 force constants of an adsorbate by finite differences in the DFT code, 3 runs (98 atoms): 341 to 1,208 s each on 16 vCPUs (AMD EPYC, Intel Xeon)."]}